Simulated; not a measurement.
{"formula": "Ti6Ni7Zn16", "space_group": "Fm-3m", "property": "magnetic ground state among collinear orders", "method": {"name": "r²SCAN", "program": "dft", "known_error": "On metals with no moment on V to Ni or in an f shell in our tests, it told rightly whether a magnet has a net moment or is an antiferromagnet in 4 of 7, gave moments to 7 of 18 that have no magnetic order, and made weak magnets' moments several times too large. Its competing phases and elements may have used one too. Put on one zero, their energies agreed within 0.13 meV per atom in nine of ten, but about one magnetic run in fifty ended in another state."}, "notes": ["The moments are spins alone, and a site's is that within a sphere whose radius is about 0.4 of its atom's shortest bond.", "A label such as Ni1 counts that element's sites, in the structure's order.", "The polarisation is averaged over about 0.1 eV.", "Moments that are too large can reverse the polarisation's sign, as they do in iron.", "In our tests r²SCAN made most magnetic metals' net moments too large, a few by over half. A weak moment can be several times too large, and even a large one may not be real."], "caution": "Some of these results are doubtful; see the notes after them.", "values": {"magnetic_order": "ferromagnetic", "kind_of_order_is_decided_in_this_method": true, "net_moment_μB_per_formula_unit": 6.4, "magnetisation_T": 0.19, "site_moments_μB": {"Ti": 0.74, "Ni1": 0.2}, "spin_polarisation_at_fermi_level_percent": 1, "list_of_orders": [{"order": "parallel spins", "energy_meV_per_magnetic_atom": 0}, {"order": "spins opposed in none of the Ti–Ti pairs at 3.15 Å and 1/3 at 5.08 Å", "energy_meV_per_magnetic_atom": 10.7}, {"order": "spins opposed in none of the Ti–Ti pairs at 3.15 Å and half at 5.08 Å", "energy_meV_per_magnetic_atom": 15.4}, {"order": "spins opposed in none of the Ti–Ti pairs at 3.15 Å and 2/3 at 5.08 Å", "energy_meV_per_magnetic_atom": 19.7}]}, "structure": {"cell": {"a": 11.633}, "sites": [["Ti", "24e", 0.3087, 0, 0], ["Ni", "4a", 0, 0, 0], ["Ni", "24d", 0, 0.25, 0.25], ["Zn", "32f", 0.119, 0.119, 0.119], ["Zn", "32f", 0.3358, 0.3358, 0.3358]], "relaxed_in": "r²SCAN", "starting_structure": "a calculated one from the Materials Cloud three-dimensional crystals database, as copied in the data set Massive Atomic Diversity"}, "ground_state": {"method": "r²SCAN", "program": "dft", "energy_above_hull_meV_per_atom": 68}, "notes_on_the_results": {"notes": ["By their coarse meshes of k-points, the list's energies can be several meV off.", "This is the lowest state found from ten collinear starts. The list's distances and energies, per Ti, are from rougher runs with fewer k-points, on the structure relaxed from parallel spins. With the two compared states relaxed and with the full k-points, the best other state of short period lies 12.5 meV per Ti higher. An order that turns over less often, as with two layers up and two down, lies closer to parallel spins, at +6.5 meV per Ti with the full k-points, but isn't counted as the best other state. The list leaves out further states, from +36 up."]}}